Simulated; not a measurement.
{"formula": "Ni3Mn2Sb(PO4)6", "space_group": "P1", "property": "magnetic ground state among collinear orders", "method": {"name": "r²SCAN+U (U = 2.4 eV on Ni and 1.7 eV on Mn)", "program": "dft", "known_error": "On oxides and halides with a U in our tests, it told rightly whether a magnet has a net moment or is an antiferromagnet in 158 of 184, missed measured ordered moments by 0.3 μB on average, and gave an order to 10 of 11 that really have none. Its competing phases and elements may have used any of our builds. Put on one zero, their energies agreed within 0.13 meV per atom in nine of ten, but about one magnetic run in fifty ended in another state."}, "notes": ["The moments are spins alone, and a site's is that within a sphere whose radius is about 0.4 of its atom's shortest bond.", "A label such as Ni1 counts that element's sites, in the structure's order.", "The values with spin–orbit coupling rest on a further run, with no atom moved and the spins started along c. All the others leave it out.", "The polarisation is averaged over about 0.1 eV.", "With a U, an order of the d orbitals can distort a crystal far more than it really does."], "caution": "Some of these results are doubtful; see the notes after them.", "structure": {"cell": {"a": 8.251, "b": 8.289, "c": 8.542, "alpha": 118.11, "beta": 92.82, "gamma": 117.42}, "sites": [["Ni", "1a", 0, 0, 0], ["Ni", "1a", 0.2253, 0.5854, 0.8131], ["Ni", "1a", 0.4975, 0.9984, 0.5017], ["Mn", "1a", 0.3628, 0.2947, 0.6633], ["Mn", "1a", 0.8613, 0.2776, 0.1473], ["Sb", "1a", 0.7232, 0.5871, 0.3121], ["P", "1a", 0.1234, 0.8245, 0.6306], ["P", "1a", 0.301, 0.5062, 0.1193], ["P", "1a", 0.4155, 0.0763, 0.1929], ["P", "1a", 0.6014, 0.7716, 0.6908], ["P", "1a", 0.8149, 0.5044, 0.9065], ["P", "1a", 0.9075, 0.0952, 0.4123], ["O", "1a", 0.0501, 0.9469, 0.7639], ["O", "1a", 0.1014, 0.3193, 0.0927], ["O", "1a", 0.1106, 0.2518, 0.5659], ["O", "1a", 0.193, 0.7154, 0.684], ["O", "1a", 0.2576, 0.1029, 0.142], ["O", "1a", 0.2736, 0.9936, 0.5932], ["O", "1a", 0.308, 0.4567, 0.9248], ["O", "1a", 0.3214, 0.7161, 0.2568], ["O", "1a", 0.4115, 0.8796, 0.0515], ["O", "1a", 0.4312, 0.1281, 0.3946], ["O", "1a", 0.4545, 0.5884, 0.713], ["O", "1a", 0.4646, 0.4893, 0.1958], ["O", "1a", 0.5084, 0.8418, 0.6043], ["O", "1a", 0.6094, 0.3243, 0.7505], ["O", "1a", 0.6263, 0.2737, 0.2242], ["O", "1a", 0.6852, 0.6529, 0.5515], ["O", "1a", 0.754, 0.1203, 0.483], ["O", "1a", 0.7564, 0.9674, 0.883], ["O", "1a", 0.7952, 0.4619, 0.076], ["O", "1a", 0.8456, 0.7215, 0.9746], ["O", "1a", 0.8635, 0.8619, 0.3351], ["O", "1a", 0.9203, 0.1315, 0.2496], ["O", "1a", 0.9636, 0.629, 0.4242], ["O", "1a", 0.9698, 0.4689, 0.8521]], "relaxed_in": "r²SCAN+U (U = 2.4 eV on Ni and 1.7 eV on Mn)", "starting_structure": "a calculated one from the Alexandria database"}, "values": {"magnetic_order": "ferromagnetic", "kind_of_order_is_decided_in_this_method": false, "net_moment_μB_per_formula_unit": 13.0, "magnetisation_T": 0.35, "site_moments_μB": {"Ni1": 1.63, "Ni2": 1.68, "Ni3": 1.45, "Mn1": 3.59, "Mn2": 3.67, "O5": -0.08, "O13": -0.04, "O6": -0.04, "O10": -0.09, "O18": 0.04}, "spin_polarisation_at_fermi_level_percent": 99, "whole_band_gap_of_the_insulating_spin_eV": 3.33, "with_spin_orbit": {"sizes_of_spin_moments_μB": {"Ni": {"from": 1.45, "to": 1.68}, "Mn": 3.62}, "net_spin_moment_μB_per_formula_unit": 13.0}, "without_it_on_the_same_k_points": {"sizes_of_spin_moments_μB": {"Ni": {"from": 1.45, "to": 1.68}, "Mn": 3.63}, "net_spin_moment_μB_per_formula_unit": 13.0}}, "ground_state": {"method": "r²SCAN+U", "program": "dft", "energy_above_hull_meV_per_atom": 118}, "notes_on_the_results": {"notes": ["By their coarse meshes of k-points, the list's energies can be several meV off.", "The crystal's relaxation began in space group R3 with 36 atoms in the primitive cell, and didn't keep that symmetry.", "The magnetic order is undecided, since the lowest states are too close to rank with confidence. One of them has opposed spins and no net moment, and the values are for another.", "This is the lowest state found from 56 collinear starts. The list's distances and energies, per Ni or Mn atom, are from rougher runs with fewer k-points, on one structure from earlier in the search, far from the final one. With the two compared states relaxed and with the full k-points, the best other state (spins opposed in none of the Mn–Ni pairs at 2.82 Å, none at 2.90 Å, none of Ni–Ni at 4.33 Å and 4/9 of Mn–Ni at 4.97 Å) lies 1.5 meV per Ni or Mn atom higher. The list leaves out further states, from +10.3 up.", "Parallel spins gain 10.7 meV per Ni or Mn atom by a distortion that changes the crystal's symmetry, to which an opposed order led, and the comparison allows for that.", "The electrons with a U may settle in several states, and this is the lowest that a search found in this cell. The orbitals with a U have less symmetry than the starting structure, and the atoms were free to follow.", "It is a half-metal, with its gap in the minority spin.", "The crystal comes out as a metal with its U, which suits insulators: a U favours moments, and an order of charges or orbitals that would open a gap can be missed."]}}